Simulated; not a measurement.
{"material": "amorphous C₄₆H₃₂Si₁₂B₁₀ at 2.359 g/cm³", "nominal_atomic_percent": {"B": 10.0, "C": 46.0, "H": 32.0, "Si": 12.0}, "how_its_cells_were_made": "Learned potentials (NEPs) cooled 6 melts of about 129 atoms (starting temperature 3800 to 4000 K) at 8.5 to 560 K/ps, at the stated density. Of several coolings of each, the amorphous one of lowest energy was annealed by the learned potential PET-MAD. The amorphous ones were 6 from the NEP fitted to PBEsol. VASP, in r²SCAN+rVV10 without spin, then relaxed each glass's atoms at 0 K. Springs hindered gas molecules from forming while it was hot. The density is an input. So fast a quench leaves far more dangling bonds than a real film has, and the composition may really crystallise or unmix.", "cell": "Number 3 of 6. One cell's values scatter about the glass's.", "atoms_in_the_cell": {"B": 13, "C": 59, "H": 41, "Si": 15}, "structure": {"method": "A learned potential's quench, last relaxed in r²SCAN+rVV10 by our DFT code.", "cubic_cell_side_angstrom": 9.738, "positions_angstrom": {"B": [[5.59, 3.55, 5.38], [3.41, 2.65, 6.59], [5.27, 1.11, 0.74], [3.56, 0.97, 7.55], [6.09, 4.23, 8.13], [6.8, 4.83, 3.78], [9.06, 0.36, 6.89], [8.09, 4.25, 5.36], [1.03, 8.1, 2.29], [4.19, 9.47, 8.73], [0.99, 4.68, 4.73], [8.77, 0.12, 4.3], [2.01, 5.99, 3.08]], "C": [[2.34, 4.66, 3.81], [4.28, 9.66, 0.56], [2.84, 2.37, 8.03], [6.28, 3.98, 9.6], [3.51, 4.81, 8.42], [7.36, 8.76, 0.84], [3.84, 5.92, 9.42], [4.57, 6.64, 4.91], [0.03, 2.94, 7.28], [0.1, 6.25, 6.69], [0.11, 6.99, 9.67], [3.57, 3.15, 0.7], [6.27, 7.46, 7.25], [5.41, 4.06, 3.93], [8.89, 1.76, 2.28], [3.29, 1.24, 5.98], [8.82, 8.26, 4.78], [6.17, 7.87, 1.17], [2.12, 7.56, 3.24], [7.02, 3.26, 5.89], [1.31, 1.23, 3.67], [7.4, 3.9, 7.25], [8.84, 6.58, 2.24], [8.17, 9.5, 8.01], [1.2, 0.36, 0.8], [7.58, 5.65, 4.86], [7.1, 9.62, 4.25], [8.08, 5.46, 1.5], [9.69, 0.64, 2.97], [7.18, 6.78, 8.32], [7.38, 1.85, 5.42], [8.77, 1.28, 5.63], [7.51, 4.39, 2.48], [8.79, 1.7, 0.74], [0.83, 0.21, 7.01], [6.53, 0.58, 5.46], [4.99, 3.96, 0.84], [0.51, 1.58, 0.19], [0.08, 2.43, 5.8], [9.14, 4.67, 0.65], [4.75, 8.47, 1.4], [5.31, 0.65, 8.01], [9.52, 3.66, 4.87], [8.4, 2.99, 7.94], [0.67, 9.55, 2.02], [1.27, 5.72, 1.75], [3.28, 8.7, 7.9], [0.85, 6.01, 5.54], [2.49, 1.72, 2.87], [9.6, 5.51, 9.2], [5.97, 1.37, 9.16], [4.71, 4.65, 7.5], [2.95, 3.52, 9.07], [5.72, 1.6, 2.12], [7.27, 8.17, 4.46], [4.72, 5.44, 0.84], [0.55, 4.37, 1.72], [0.37, 6.92, 1.46], [4.33, 3.84, 6.26]], "H": [[1.67, 6.71, 5.43], [5.22, 7.4, 7.53], [7.31, 2.07, 4.34], [4.04, 7.65, 1.28], [2.45, 8.19, 8.36], [9.02, 8.13, 5.85], [3.92, 7.28, 5.5], [3.92, 0.89, 5.16], [2.02, 5.68, 0.96], [4.34, 5.8, 1.81], [4.7, 8.76, 2.46], [0.97, 2.49, 0.57], [4.9, 5.66, 7.15], [3.35, 1.89, 3.52], [6.65, 1.06, 2.22], [7.97, 2.0, 7.8], [5.11, 1.24, 2.95], [0.81, 5.11, 8.85], [1.03, 7.34, 9.19], [2.7, 5.18, 7.77], [5.23, 1.37, 7.18], [7.14, 7.69, 3.49], [5.48, 0.81, 5.29], [0.55, 3.89, 7.33], [6.13, 2.41, 8.9], [2.36, 8.11, 4.15], [7.94, 9.02, 1.73], [1.21, 9.01, 7.39], [1.42, 9.31, 0.07], [6.47, 0.05, 3.4], [2.98, 7.75, 2.56], [4.32, 6.73, 8.86], [2.93, 6.41, 0.03], [1.91, 3.8, 9.29], [6.36, 7.44, 2.17], [8.23, 7.47, 2.27], [7.9, 1.62, 2.68], [0.57, 7.01, 7.31], [3.38, 8.49, 6.85], [0.8, 2.17, 3.89], [4.53, 7.02, 3.88]], "Si": [[6.57, 9.32, 7.09], [9.12, 3.51, 2.97], [1.08, 1.7, 8.13], [9.03, 6.57, 4.16], [1.5, 1.11, 5.55], [5.91, 3.42, 2.31], [7.58, 0.56, 9.59], [6.49, 6.1, 0.35], [8.09, 3.29, 0.02], [3.03, 1.13, 1.2], [8.4, 5.56, 7.64], [3.95, 4.86, 4.72], [8.35, 8.0, 9.12], [2.28, 3.51, 2.23], [6.35, 6.91, 5.48]]}}, "density": {"method": "It's an input.", "g_per_cm3": 2.36}, "pressure": {"method": "The static pressure at that density, in r²SCAN+rVV10 by our DFT code.", "known_error": "It was within 1.5 GPa of VASP's in 19 films. It depends on the quench, and isn't a prediction of a deposited film's stress.", "gpa": 7.4}, "thermal_conductivity": {"method": "Calculated by the harmonic theory of Allen and Feldman, in r²SCAN+rVV10 without spin, by our plane-wave PAW DFT code. That relaxed the cell's atoms again at its volume, to 0.003 eV/Å, and found its force constants by perturbation theory, at 500 eV and the k-point (¼, ¼, ¼). They were interpolated to 4×4×4 wavevectors. The long-ranged forces of the Born charges are left out in this cell, where the filled and empty levels at that k-point, which may be a defect's, lie within 0.5 eV, and the levels there are smeared by 0.05 eV. A mode's diffusivity sums its couplings to the others by the heat flux, and we gave that sum's delta function a Gaussian's standard deviation of 2.2 meV, which is four spacings of the lower half of the modes. The modes have Bose–Einstein statistics, and the structure is frozen at every temperature. Anharmonicity, the long free paths of sound waves, any electrons' heat and a film's interfaces are left out.", "known_error": "It failed its check, and can read far too low. For 17 films of silicon nitride, silicon and carbon at room temperature, it gave a median 0.7 of the measured value, and 0.4 to 1.0 for eight in ten. It told them apart no better than one constant does. Hydrogenated silicon came out at a third of the measured value, and a bulk diamond-like carbon at under a tenth. Three carbon films read 0.8 to 1.5 at room temperature, and 0.4 to 0.9 at 100 K.", "cautions": ["Some of these results are doubtful; see the notes after them."], "at_300_k_w_per_m_k": 1.02, "along_x_y_and_z_at_300_k_w_per_m_k": [0.963, 1.0, 1.1], "by_temperature_w_per_m_k": {"100 K": 0.375, "150 K": 0.604, "200 K": 0.782, "250 K": 0.918, "300 K": 1.02, "400 K": 1.16, "500 K": 1.25, "600 K": 1.31}, "notes_on_the_results": {"cautions": ["In this cell, halving or doubling the Gaussian changes the value at 100 K by 18%."]}}, "run_times": ["r²SCAN+rVV10 relaxation, perturbation theory and Allen–Feldman sums in our DFT code (128 atoms): 465 s on 16 vCPUs (AMD EPYC)."]}